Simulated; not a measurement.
{"formula": "AlPSe2S2", "space_group": "P222", "property": "dielectric response", "method": {"name": "r²SCAN perturbation theory for the field, and r²SCAN+rVV10 finite displacements for the vibrations, at 0 K", "program": "dft", "known_error": "In our tests against measurements, in r²SCAN, electronic permittivities of main-group and closed-shell compounds were typically 4% too high (65 crystals), and static ones under 20 were 4% off (85, mostly measured at room temperature)."}, "notes": ["The indices and the reflectance, at normal incidence, hold well below the gap and above the vibrations, and the polarisability is by Clausius and Mossotti's relation. A single permittivity is a mean over directions, and the single index and the reflectance follow from the mean electronic permittivity. The principal indices are listed lowest first, and the birefringence is their spread.", "Tensors have x along a and y in the plane of a and b, and a Born tensor is that of the atom at its site's listed position, with a row for each direction of the field. An element's sites are numbered in the structure's order.", "The listed frequencies are harmonic, at Γ and transverse, with each degenerate set given once. Stability away from Γ wasn't calculated.", "The static permittivity is for a cell that keeps its shape, so it leaves out any part from a piezoelectric strain.", "The remaining notes are on the crystal's structure and ground state.", "The gap in r²SCAN+rVV10 is typically 20 to 30% too narrow, by our tests."], "caution": "Some of these results are doubtful; see the notes after them.", "values": {"static_permittivity": 5.41, "electronic_permittivity": 4.28, "ionic_permittivity": 1.13, "refractive_index": 2.07, "principal_refractive_indices": [2.005, 2.067, 2.132], "birefringence": 0.127, "reflectance_below_the_gap": 0.121, "electronic_polarisability_Å3_per_formula_unit": 20.2, "static_permittivity_tensor": [[5.58, 0, 0], [0, 6.21, 0], [0, 0, 4.45]], "electronic_permittivity_tensor": [[4.27, 0, 0], [0, 4.55, 0], [0, 0, 4.02]], "born_charges_e": [{"site": "Al1", "mean": 2.18, "tensor": [[4.09, 0, 0], [0, 1.01, 0], [0, 0, 1.43]]}, {"site": "Al2", "mean": 2.02, "tensor": [[0.97, 0, 0], [0, 3.86, 0], [0, 0, 1.22]]}, {"site": "P1", "mean": 2.4, "tensor": [[3.68, 0, 0], [0, 1.44, 0], [0, 0, 2.08]]}, {"site": "P2", "mean": 2.24, "tensor": [[1.35, 0, 0], [0, 4.11, 0], [0, 0, 1.26]]}, {"site": "Se", "mean": -1.05, "tensor": [[-0.61, -0.15, -0.42], [-0.11, -1.94, -0.12], [-0.43, -0.08, -0.61]]}, {"site": "S", "mean": -1.16, "tensor": [[-1.91, 0.26, -0.22], [0.19, -0.67, 0.2], [-0.18, 0.35, -0.89]]}], "infrared_active_frequencies_cm-1": [25, 39, 49, 60, 71, 86, 89, 122, 123, 143, 145, 201, 210, 214, 307, 317, 340, 363, 391, 401, 441, 447, 454, 489, 563, 573, 590], "permittivity_that_each_adds": [0.01, 0.01, 0.01, 0.0, 0.0, 0.0, 0.01, 0.0, 0.02, 0.02, 0.02, 0.0, 0.0, 0.0, 0.01, 0.0, 0.02, 0.49, 0.0, 0.0, 0.04, 0.18, 0.21, 0.01, 0.05, 0.02, 0.0], "other_optical_frequencies_cm-1": [92, 139, 199, 241, 352, 424], "highest_polar_longitudinal_frequency_cm-1": 591}, "structure": {"cell": {"a": 5.672, "b": 5.939, "c": 9.637}, "sites": [["Al", "1a", 0, 0, 0], ["Al", "1f", 0.5, 0, 0.5], ["P", "1b", 0.5, 0, 0], ["P", "1h", 0.5, 0.5, 0.5], ["Se", "4u", 0.275, 0.2716, 0.3749], ["S", "4u", 0.2748, 0.1989, 0.8847]], "relaxed_in": "r²SCAN+rVV10", "starting_structure": "a calculated one, made by putting other elements into a structure from the Materials Project or the Crystallography Open Database and relaxing it with the learned potential PET-OMat"}, "ground_state": {"method": "r²SCAN+rVV10", "program": "dft", "energy_above_hull_meV_per_atom": 35, "magnetic_order": "none"}, "notes_on_the_results": {"notes": ["Of the 1.13 that the ions add to the mean permittivity, 0.49 comes from the vibration at 363 cm⁻¹ (kinetic energy 52% Al, 33% P and 16% Se), 0.21 from that at 454 cm⁻¹ (53% P, 23% Al and 14% Se) and 0.18 from that at 447 cm⁻¹ (39% P, 33% Al and 22% S). The polar vibrations' mean frequency, weighted by what each adds and taken over inverse squares, is 353 cm⁻¹. That leaves out those under 143 cm⁻¹, which together add only 0.05.", "The lowest optical vibration's kinetic energy is 70% S and 16% Se, and the highest one's 44% P, 28% Al and 27% S.", "The stiffness against its softest strain is too small, or too uncertain, to tell whether the structure is mechanically stable.", "The remaining notes are on the crystal's structure and ground state.", "The crystal's relaxation moved far from the starting structure."]}, "run_times": {"this_property": ["r²SCAN+rVV10 finite-difference Γ-point phonons with their ground state (12 atoms, 48 k-points): 8 s on one H100 GPU.", "r²SCAN DFPT permittivity and Born charges with their ground state (12 atoms, 48 k-points, further k-points of its own for the field's response): 46 s on 4 vCPUs (Intel Xeon 6975P-C).", "Together these used 3.1 vCPU-minutes and 8 s of an H100."]}}